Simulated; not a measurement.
{"formula": "V3Cr3B8", "space_group": "Pmm2", "property": "relaxed structure and formation energy", "method": {"name": "r²SCAN", "program": "dft", "known_error": "On magnetic metals in our tests, it missed measured formation enthalpies by 0.08 eV per atom and volumes by 2% on average. Its competing phases and elements may have used one too. Put on one zero, their energies agreed within 0.13 meV per atom in nine of ten, but about one magnetic run in fifty ended in another state."}, "notes": ["A learned potential took the relaxation's first steps, and DFT finished it. No distortion of lower symmetry was looked for, except any that an order of spins or orbitals brings, so the crystal may be unstable against one.", "The hull is built from a list of measured and predicted phases of these elements, in the same method. Most of those were relaxed by a learned potential and then loosely by DFT, which in a few left the potential's cell as it was.", "In our tests the cohesive energies of 22 transition metals missed by 0.4 eV per atom on average, and a compound carries its elements' errors in proportion.", "The states at the Fermi level are averaged over about 0.1 eV.", "A label such as V1 counts that element's sites, in the structure's order.", "The formation energy is relative to bcc V, antiferromagnetic bcc Cr and α-rhombohedral B.", "Our list of phases has no other structure of this formula, so none was compared.", "The relaxed crystal is itself among the listed phases, one from the Materials Project.", "r²SCAN puts the magnetic metals Cr, Fe and Co too low in energy beside many of their compounds, so one that has been made can seem unstable, most of all where that element is among its competing phases. In our tests, the formation energies of CoSb, Co₂P, Zr₂Co, HfCo₂, FeGe, FeSi and Cr₃Si lay about 0.1 to 0.2 eV per atom above measured ones, but those of Pt's alloys with Cr or Fe (CrPt₃, FePt, FePt₃ and Fe₃Pt) lay about as far below.", "r²SCAN can give a metal moments that are too large, or that the real one lacks, and can choose the wrong order."], "structure": {"cell": {"a": 2.952, "b": 2.983, "c": 13.01}, "sites": [["V", "1a", 0, 0, 0], ["V", "1b", 0, 0.5, 0.3111], ["V", "1c", 0.5, 0, 0.8103], ["Cr", "1a", 0, 0, 0.625], ["Cr", "1d", 0.5, 0.5, 0.1233], ["Cr", "1d", 0.5, 0.5, 0.497], ["B", "1a", 0, 0, 0.1736], ["B", "1a", 0, 0, 0.4511], ["B", "1b", 0, 0.5, 0.7432], ["B", "1b", 0, 0.5, 0.8761], ["B", "1c", 0.5, 0, 0.2452], ["B", "1c", 0.5, 0, 0.3782], ["B", "1d", 0.5, 0.5, 0.6702], ["B", "1d", 0.5, 0.5, 0.9483]], "relaxed_in": "r²SCAN", "before_relaxation": {"source": "a calculated one from the Materials Project", "space_group": "Pmm2", "cell": {"a": 2.948, "b": 2.964, "c": 13.015}, "sites": [["V", "1a", 0, 0, 0], ["V", "1b", 0, 0.5, 0.3117], ["V", "1c", 0.5, 0, 0.8089], ["Cr", "1a", 0, 0, 0.6234], ["Cr", "1d", 0.5, 0.5, 0.1227], ["Cr", "1d", 0.5, 0.5, 0.4976], ["B", "1a", 0, 0, 0.1735], ["B", "1a", 0, 0, 0.4509], ["B", "1b", 0, 0.5, 0.7422], ["B", "1b", 0, 0.5, 0.8755], ["B", "1c", 0.5, 0, 0.245], ["B", "1c", 0.5, 0, 0.3783], ["B", "1d", 0.5, 0.5, 0.6696], ["B", "1d", 0.5, 0.5, 0.9476]]}}, "values": {"formation_energy_eV_per_atom": -0.652, "energy_above_hull_meV_per_atom": 4, "cohesive_energy_eV_per_atom": 5.94, "band_gap_eV": 0.0, "states_at_fermi_level_per_eV_per_atom": 0.37, "unenhanced_sommerfeld_coefficient_mJ_per_K2_per_mol_of_atoms": 0.88, "density_g_per_cm3": 5.73, "volume_Å3_per_atom": 8.18, "magnetic_order": "antiferromagnetic", "kind_of_order_is_decided_in_this_method": true, "net_moment_μB_per_formula_unit": 0.0, "dimensions_of_bonding": 3, "is_polar": true, "nearest_neighbours_Å": {"B–B": 1.73, "Cr–B": 2.14, "V–B": 2.2}, "neighbours": {"V1": "7 B (6 at 2.20 and 1 at 2.26 Å), 4 Cr at 2.64 Å and 6 V (2 at 2.88, 2 at 2.95 and 2 at 2.98 Å)", "V2": "12 B (8 at 2.27, 2 at 2.33 and 2 at 2.35 Å), 4 Cr (2 at 2.83 and 2 at 2.85 Å) and 4 V (2 at 2.95 and 2 at 2.98 Å)", "V3": "12 B (8 at 2.27, 2 at 2.33 and 2 at 2.36 Å), 2 Cr at 2.83 Å and 6 V (2 at 2.88, 2 at 2.95 and 2 at 2.98 Å)", "Cr1 and Cr3": "7 B at 2.14 to 2.26 Å, 8 Cr at 2.68 to 2.98 Å and 2 V at 2.83 Å", "Cr2": "7 B (2 at 2.18, 4 at 2.20 and 1 at 2.28 Å), 6 V (4 at 2.64 and 2 at 2.85 Å) and 4 Cr (2 at 2.95 and 2 at 2.98 Å)", "B1": "2 B at 1.75 Å (116° apart), 4 Cr at 2.20 Å and 3 V (1 at 2.26 and 2 at 2.33 Å)", "B2 and B7": "2 B at 1.75 to 1.76 Å (114 to 115° apart), 5 Cr at 2.18 to 2.26 Å and 2 V at 2.35 to 2.36 Å", "B3, B5 and B6": "3 B at 1.73 to 1.76 Å, 2 Cr at 2.14 to 2.18 Å and 4 V at 2.27 Å", "B4": "3 B (1 at 1.73 and 2 at 1.75 Å) and 6 V (2 at 2.20 and 4 at 2.27 Å)", "B8": "2 B at 1.75 Å (115° apart), 6 V (4 at 2.20 and 2 at 2.33 Å) and 1 Cr at 2.28 Å"}, "lowest_mixture_of_other_formulas": [{"formula": "VCrB3", "space_group": "Cmcm", "share_of_atoms": 0.536, "formation_energy_eV_per_atom": -0.643, "structure_is_from": "Alexandria"}, {"formula": "V3B4", "space_group": "P-4m2", "share_of_atoms": 0.25, "formation_energy_eV_per_atom": -0.882, "structure_is_from": "our own calculations"}, {"formula": "CrB", "space_group": "I4_1/amd", "share_of_atoms": 0.214, "formation_energy_eV_per_atom": -0.424, "structure_is_from": "the Materials Project"}], "energy_above_that_mixture_meV_per_atom": 4}, "run_times": {"relaxation_and_ground_state": ["The learned potential PET-OMat, first guess at the structure, which DFT may not use (14 atoms): 15 s on 4 vCPUs (AMD EPYC).", "r²SCAN single point, 3 runs (14 atoms): from 24 s (392 k-points, light settings) to 25 s (84 k-points, spin-polarised) on 4 vCPUs (AMD EPYC), summing to 73 s.", "r²SCAN single point, 21 runs (spin-polarised): from 14 s (14 atoms, 392 k-points, light settings) to 2.2 min (28 atoms, 420 k-points) on 16 vCPUs (AMD EPYC), summing to 18 min.", "r²SCAN relaxation, 7 runs (spin-polarised): from 36 s (14 atoms, 324 k-points, 5 steps) to 1.8 min (28 atoms, 144 k-points, 8 steps) on 16 vCPUs (AMD EPYC), summing to 7.1 min.", "r²SCAN single point, 6 runs (spin-polarised, light settings): from 56 s (14 atoms, 324 k-points) to 5.7 min (28 atoms, 196 k-points) on 16 vCPUs (AMD EPYC), summing to 14 min.", "r²SCAN single point with band energies (28 atoms, 420 k-points, bands at 328 k-points, spin-polarised): 3.3 min on 16 vCPUs (AMD EPYC).", "Together these used 11 vCPU-hours."]}}